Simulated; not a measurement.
{"material": "amorphous Zn₆₆Si₂₆W₈ oxide", "nominal_atomic_percent": {"O": 58.68, "Si": 10.74, "W": 3.31, "Zn": 27.27}, "how_its_cells_were_made": "The learned potential PET-MAD-S 1.6 cooled 6 melts of about 100 atoms (starting temperature 3100 to 4100 K) at 68 to 90 K/ps, with its pressure corrected to DFT's, to 45% of their starting temperature, and then to 300 K in a few ps. VASP, in r²SCAN+rVV10 without spin, then relaxed each glass's atoms and volume at 0 K. Springs kept the hot anions from pairing. So fast a quench leaves more disorder than a real glass has, and the composition may really crystallise or unmix.", "cell": "Number 2 of 6. One cell's values scatter about the glass's.", "atoms_in_the_cell": {"O": 59, "Si": 10, "W": 4, "Zn": 27}, "structure": {"method": "A learned potential's quench, last relaxed in r²SCAN+rVV10 by our DFT code.", "cubic_cell_side_angstrom": 11.049, "positions_angstrom": {"O": [[5.82, 2.49, 8.39], [7.52, 9.44, 2.85], [10.8, 3.07, 1.95], [9.87, 4.54, 4.64], [6.66, 10.87, 9.46], [6.79, 0.53, 1.15], [0.45, 1.86, 8.34], [1.71, 7.87, 1.99], [8.74, 2.07, 6.2], [7.33, 2.39, 10.87], [10.32, 4.75, 9.92], [9.47, 6.66, 8.48], [2.63, 10.91, 5.01], [6.11, 5.51, 1.38], [3.81, 10.55, 2.31], [5.94, 2.81, 2.24], [5.19, 8.67, 4.65], [7.62, 6.41, 3.49], [2.2, 2.08, 2.79], [8.87, 8.1, 5.22], [8.54, 4.51, 1.84], [0.52, 5.7, 1.29], [9.01, 10.67, 5.44], [8.97, 4.03, 7.75], [7.22, 3.44, 4.34], [1.97, 9.1, 6.88], [2.29, 3.36, 9.51], [4.8, 4.98, 9.5], [3.46, 7.38, 10.92], [3.57, 4.03, 7.06], [11.0, 7.97, 0.04], [10.24, 9.06, 7.22], [4.15, 10.19, 10.38], [8.99, 10.15, 0.13], [11.03, 1.47, 5.29], [10.15, 7.69, 2.54], [4.6, 3.6, 4.21], [8.17, 6.88, 0.84], [1.6, 4.55, 4.28], [0.98, 10.7, 9.64], [6.19, 8.07, 10.35], [6.33, 4.86, 6.91], [0.57, 4.15, 6.65], [4.13, 6.58, 3.25], [3.74, 6.56, 5.81], [3.2, 4.61, 1.44], [0.52, 10.57, 1.79], [8.95, 1.31, 9.42], [0.21, 6.52, 5.42], [1.37, 6.46, 8.29], [3.23, 0.98, 8.5], [4.68, 2.01, 0.12], [0.26, 9.53, 4.9], [4.26, 8.15, 8.29], [8.94, 1.37, 3.54], [2.62, 8.45, 4.39], [5.83, 1.05, 4.18], [7.62, 4.94, 9.59], [1.87, 1.5, 0.18]], "Si": [[0.32, 4.9, 5.23], [6.13, 2.03, 0.87], [0.28, 7.28, 1.53], [7.61, 5.84, 1.97], [5.9, 2.66, 3.91], [9.08, 5.18, 8.93], [3.99, 7.56, 4.52], [9.85, 9.31, 5.66], [1.83, 9.52, 5.32], [9.45, 1.13, 5.08]], "W": [[4.5, 8.48, 10.01], [7.92, 0.4, 10.54], [1.79, 1.46, 9.42], [5.14, 4.12, 7.95]], "Zn": [[7.41, 0.18, 3.18], [0.02, 9.92, 0.09], [0.66, 9.86, 8.05], [10.13, 4.43, 0.74], [9.57, 6.65, 4.1], [7.76, 2.91, 8.96], [8.6, 8.6, 1.58], [4.51, 10.57, 4.09], [6.71, 6.24, 10.62], [9.15, 3.3, 3.2], [2.8, 7.35, 7.33], [2.16, 9.68, 2.25], [1.62, 1.38, 4.4], [3.04, 6.57, 1.59], [7.07, 8.19, 4.21], [3.34, 4.73, 5.15], [3.59, 3.94, 10.8], [0.16, 6.58, 9.82], [8.07, 3.95, 5.95], [1.71, 4.55, 8.13], [10.72, 7.1, 7.13], [10.4, 2.67, 7.05], [0.46, 1.37, 1.8], [1.53, 3.96, 2.36], [4.88, 0.76, 9.47], [3.35, 1.15, 1.53], [4.82, 4.8, 2.59]]}}, "density": {"method": "The volume that VASP's r²SCAN+rVV10 gave after the learned potential's quench.", "known_error": "It was 4% from the measured density (root mean square) in 45 oxide glasses and dense films.", "g_per_cm3": 4.59}, "thermal_conductivity": {"method": "Calculated by the harmonic theory of Allen and Feldman, in r²SCAN+rVV10 without spin, by our plane-wave PAW DFT code. That relaxed the cell's atoms again at its volume, to 0.003 eV/Å, and found its force constants by perturbation theory, at 500 eV and Γ. They were interpolated to 4×4×4 wavevectors, with the long-ranged forces of the Born charges. A mode's diffusivity sums its couplings to the others by the heat flux, and we gave that sum's delta function a Gaussian's standard deviation of 1.1 meV, which is four spacings of the lower half of the modes. The modes have Bose–Einstein statistics, and the structure is frozen at every temperature. Anharmonicity, the long free paths of sound waves, any electrons' heat and a film's interfaces are left out.", "known_error": "It usually reads low, and it failed its check on films. For about 55 bulk oxide glasses at room temperature, it gave a median 0.8 of the measured value, and 0.65 to 1.1 for eight in ten. About a quarter of those were measured as diffusivities, which we multiplied by our own heat capacities. For 19 oxide and nitride films the median was 0.8 too, but that range was 0.5 to 1.6, and it predicted the changes between one laboratory's films no better than assuming none. In–Zn and In–Ga–Zn oxides read 0.45 to 0.75, and no oxide of Hf or Zr could be checked. Other temperatures are nearly unchecked, and the cold values can be much lower still, as Si₃N₄'s was at 100 K.", "at_300_k_w_per_m_k": 0.527, "along_x_y_and_z_at_300_k_w_per_m_k": [0.519, 0.566, 0.498], "by_temperature_w_per_m_k": {"100 K": 0.337, "150 K": 0.418, "200 K": 0.468, "250 K": 0.502, "300 K": 0.527, "400 K": 0.561, "500 K": 0.581, "600 K": 0.594}}, "dielectric_response": {"method": "Perturbation theory in r²SCAN+rVV10 by our DFT code, on a shifted 2×2×2 mesh, with the ions' part from the harmonic modes at Γ. One soft mode can dominate that part in a cell.", "known_error": "These weren't themselves checked against measurements. In 356 oxide cells both constants were a median 2% above those of a method in VASP, whose static constant erred by about 25% against measured oxides. That one was 1.6 to 1.8 times too high for five of nine films with much La or Zr, and only 0.4 to 0.6 of the four highest measured constants, those of Nb₂O₅, SrTa₂O₆, LaLuO₃ and a bismuth borate.", "electronic_dielectric_constant": 3.15, "static_dielectric_constant": 8.97, "mean_born_charges_e": {"O": -1.77, "Si": 3.08, "W": 4.2, "Zn": 2.11}}, "run_times": ["r²SCAN+rVV10 relaxation, perturbation theory with a field and Allen–Feldman sums in our DFT code (100 atoms): 534 s on 16 vCPUs (AMD EPYC)."]}